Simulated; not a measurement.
{"formula": "NbH2", "space_group": "Fm-3m", "property": "phonon spectrum", "method": {"name": "harmonic phonons by finite displacements in r²SCAN", "program": "The DFT code for the forces and phonopy 4.13 for the interpolation, with our own scripts for the force constants and sums", "known_error": "In our tests on crystals that r²SCAN makes metals without moments, the entropy at 298 K was typically 2% from the measured one and at worst 13% too low (13 crystals), the highest optical frequency at Γ, without any longitudinal shift, typically 4% and at worst 14% (14), and the zone's boundary wasn't tested."}, "notes": ["The force constants are from frozen waves at 8 distinct wavevectors, on a superlattice that is at least 12 Å across.", "The electrons are smeared by 0.15 eV, which weakens any anomaly that comes from the Fermi surface.", "The sums over the modes are given whether or not the crystal survives to each temperature, and leave out anharmonicity, thermal expansion and the electrons' part.", "The k-points can move a metal's low modes far: in our tests a denser mesh raised one by half in one metal, and made a large imaginary one real in another.", "An instability that the Fermi surface causes between the calculated wavevectors could be missed, as could a weak one to a uniform strain.", "The Debye temperature is that of a Debye spectrum with the same mean frequency, and can lie far from the usual one, which rests on the sound waves.", "The dispersion's lines are in the reciprocal axes of the conventional cell, and run from Γ up to the wave that doubles the primitive cell. A point with * is interpolated, which is least sure for the lowest branches, and can make a real mode imaginary."], "values": {"has_imaginary_modes": false, "highest_frequency_cm-1": 1401, "optical_frequencies_at_gamma_cm-1": [1058, 1058, 1058, 1291, 1291, 1291], "frequencies_at_zone_boundary_cm-1": {"L": [142, 142, 191, 1152, 1152, 1246, 1287, 1287, 1298], "X": [167, 167, 215, 1150, 1233, 1233, 1281, 1281, 1362]}, "dispersion_cm-1": {"(ζ, 0, 0)": {"ζ = 0": [0, 0, 0, 1058, 1058, 1058, 1291, 1291, 1291], "ζ = 1/4*": [55, 55, 115, 1055, 1055, 1136, 1271, 1312, 1312], "ζ = 1/2": [112, 112, 182, 1078, 1078, 1219, 1265, 1330, 1330], "ζ = 3/4*": [154, 154, 208, 1159, 1159, 1169, 1316, 1316, 1342], "ζ = 1": [167, 167, 215, 1150, 1233, 1233, 1281, 1281, 1362]}, "(ζ, ζ, 0)": {"ζ = 0": [0, 0, 0, 1058, 1058, 1058, 1291, 1291, 1291], "ζ = 1/4*": [69, 74, 153, 1067, 1088, 1164, 1281, 1297, 1323], "ζ = 1/2": [130, 140, 198, 1145, 1151, 1215, 1277, 1302, 1327], "ζ = 3/4*": [164, 178, 194, 1154, 1216, 1241, 1244, 1277, 1389], "ζ = 1": [167, 167, 215, 1150, 1233, 1233, 1281, 1281, 1362]}, "(ζ, ζ, ζ)": {"ζ = 0": [0, 0, 0, 1058, 1058, 1058, 1291, 1291, 1291], "ζ = 1/8*": [46, 46, 102, 1066, 1066, 1100, 1295, 1299, 1299], "ζ = 1/4": [92, 92, 168, 1092, 1092, 1192, 1287, 1308, 1308], "ζ = 3/8*": [128, 128, 189, 1130, 1130, 1243, 1288, 1299, 1299], "ζ = 1/2": [142, 142, 191, 1152, 1152, 1246, 1287, 1287, 1298]}}, "density_of_states": {"bin_width_cm-1": 100, "percent_of_modes": [3, 29, 2, 0, 0, 0, 0, 0, 0, 0, 3, 21, 26, 16, 0]}, "mean_frequency_cm-1": 876, "mean_frequency_by_element_cm-1": {"Nb": 165, "H": 1232}, "debye_temperature_of_the_mean_frequency_K": 1681, "widest_gap_cm-1": 840, "branch_groups": [{"branches": 3, "range_cm-1": [0, 215], "kinetic_energy_percent": {"Nb": 99}}, {"branches": 6, "range_cm-1": [1055, 1401], "kinetic_energy_percent": {"H": 100}}], "zero_point_energy_meV_per_atom": 163.0, "vibrational_free_energy_meV_per_atom": {"50 K": 163, "100 K": 162, "200 K": 156, "298 K": 146, "600 K": 95, "1000 K": -10}, "vibrational_entropy_J_per_K_mol_atoms": {"50 K": 0.8, "100 K": 3.5, "200 K": 8.1, "298 K": 11.5, "600 K": 20.4, "1000 K": 30.2}, "isochoric_heat_capacity_J_per_K_mol_atoms": {"50 K": 2.2, "100 K": 5.5, "200 K": 7.7, "298 K": 9.5, "600 K": 16.6, "1000 K": 21.1}, "isochoric_specific_heat_at_298_K_J_per_g_K": 0.3, "mean_on_site_force_constant_N_per_m": {"Nb": 207, "H": 91}, "rms_displacement_along_one_axis_at_298_K_Å": {"Nb": 0.068, "H": 0.129}, "rms_displacement_along_one_axis_at_0_K_Å": {"Nb": 0.036, "H": 0.119}}, "structure": {"cell": {"a": 4.547}, "sites": [["Nb", "4a", 0, 0, 0], ["H", "8c", 0.25, 0.25, 0.25]], "relaxed_in": "r²SCAN", "starting_structure": "a measured one from the Crystallography Open Database"}, "ground_state": {"method": "r²SCAN", "program": "dft", "energy_above_hull_meV_per_atom": 0, "magnetic_order": "none"}, "notes_on_the_results": {"notes": ["The zone's boundary is listed only where a wave doubles the cell. The softest mode there has 99% of its kinetic energy on Nb, and moves the atoms mostly across the wavevector. Nb moves furthest."]}, "run_times": {"this_property": ["r²SCAN single point (3 atoms, 20×20×20 k-mesh): 5 s on 4 vCPUs (AMD EPYC).", "r²SCAN single point, 14 runs: from 16 s (3 atoms, 20×20×20 k-mesh) to 62 s (12 atoms, 2,000 k-points) on 16 vCPUs, summing to 8.1 min.", "phonopy, phonon spectrum and thermal properties from given force constants (3 atoms): 2 s on 4 vCPUs (AMD EPYC).", "phonopy, phonon density of states from given force constants (3 atoms): 3 s on 4 vCPUs (AMD EPYC).", "phonopy, phonon dispersion from given force constants (3 atoms): 2 s on 4 vCPUs (AMD EPYC).", "Together these used 2.2 vCPU-hours."]}}